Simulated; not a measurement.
{"formula": "K2NiMo2O8", "space_group": "Cmce", "property": "orbital make-up of the electronic states", "method": {"name": "r²SCAN+U (U = 2.4 eV on Ni and 2.7 eV on Mo), with Löwdin's projections of the states", "program": "our DFT code", "known_error": "In our tests on eleven compounds of Cr to Ni, VASP's U, which acts on other orbitals than our DFT code's, gave the d states 1 to 9 points more of the valence edge, in one made the lowest empty state another band's, and moved the d states' centre up by up to 0.4 eV and the anion's p down by up to 0.6 in the five where those were compared, while another choice of orbitals often changes a share by 10 to 60% of itself."}, "notes": ["Our DFT code projects the states on free atoms' orbitals, made orthogonal by Löwdin's method, and our own script averages over energy, so counts and shares are approximate.", "A shell's centre is the mean energy of the middle 80% of its filled states, over all its element's atoms, and its marks are the means around their 10% and 90% points. Its count includes its share of the bonds, so a formally empty shell has one too.", "What a shell has below the lowest energy that is counted, as in the 2s bands of N, O and F, is left out, so its count can be short.", "Energies are from the valence-band top, and states are counted down to −12 eV, or −17 for K 3p. A shell may have gaps between its marks, so its centre is a mean and needn't be a level. Weight in a distant band can pull a mark far out, and the centre too.", "The U lowers the filled states of the shell that it acts on and raises the empty ones, so these figures depend on its size.", "The shares of the highest filled and the lowest empty state are means over any states that are degenerate with them. Those within 0.3 eV can differ, since a flatter band nearby can outweigh that state.", "The rest of the states lies in shells that aren't named, such as most elements' outer s, or in no orbital, as between the atoms. Most metals' empty p shells aren't projected on, so their neighbours' counts and shares take in part of that weight.", "The remaining notes are on the crystal's structure and ground state.", "In our tests on oxides of divalent Mn or Ni, the gap in r²SCAN with a U was mostly too narrow, by up to 1.8 eV.", "r²SCAN+U can choose the wrong magnetic order, or give one to a crystal that really has none."], "values": {"filled_shells": {"K 3p": {"electrons_per_atom": 6.0, "centre_eV": -11.49, "lower_mark_eV": -11.6, "upper_mark_eV": -11.4}, "Ni 3d": {"electrons_per_atom": 8.1, "centre_eV": -2.06, "lower_mark_eV": -4.8, "upper_mark_eV": -0.3}, "Mo 4d": {"electrons_per_atom": 3.4, "centre_eV": -3.77, "lower_mark_eV": -5.0, "upper_mark_eV": -2.5}, "O 2p": {"electrons_per_atom": 4.9, "centre_eV": -2.19, "lower_mark_eV": -4.5, "upper_mark_eV": -0.6}}, "shares_within_0.3_eV_of_the_valence_band_top_percent": {"O 2p": 66, "Ni 3d": 29, "Mo 4d": 2, "the rest": 4}, "shares_within_0.3_eV_of_the_conduction_band_bottom_percent": {"Mo 4d": 43, "Ni 3d": 26, "O 2p": 24, "the rest": 7}, "shares_of_the_highest_filled_state_percent": {"O 2p": 65, "Ni 3d": 30, "Mo 4d": 2, "the rest": 3}, "shares_of_the_lowest_empty_state_percent": {"Mo 4d": 46, "O 2p": 24, "Ni 3d": 23, "the rest": 7}}, "structure": {"cell": {"a": 8.467, "b": 19.031, "c": 10.88}, "sites": [["K", "8e", 0.25, 0.2135, 0.25], ["K", "8f", 0, 0.1306, 0.5688], ["Ni", "8d", 0.1789, 0, 0], ["Mo", "8f", 0, 0.0304, 0.2831], ["Mo", "8f", 0, 0.1571, 0.9686], ["O", "8f", 0, 0.0029, 0.8731], ["O", "8f", 0, 0.1221, 0.2923], ["O", "8f", 0, 0.1843, 0.8137], ["O", "8f", 0, 0.233, 0.0604], ["O", "16g", 0.1627, 0.0028, 0.6358], ["O", "16g", 0.1759, 0.1091, 0.004]], "relaxed_in": "r²SCAN+U (U = 2.4 eV on Ni and 2.7 eV on Mo)", "starting_structure": "a measured one from the Crystallography Open Database"}, "ground_state": {"method": "r²SCAN+U", "program": "our DFT code", "energy_above_hull_meV_per_atom": 4, "magnetic_order": "antiferromagnetic"}, "notes_on_the_results": {"notes": ["The highest energy at which K 3p holds most of the states is −11.36 eV, and the next band begins 5.60 eV above that."]}, "run_times": {"this_property": ["Our DFT code, r²SCAN+U single point with density of states (52 atoms, 48 k-points, 245-point k-mesh for the density of states, spin-polarised): 15 min on 16 vCPUs (AMD EPYC)."]}}